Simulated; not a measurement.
{"formula": "VFe2Pd6", "space_group": "C2/m", "property": "Bader charges", "method": {"name": "r²SCAN, with Bader's analysis of the density", "program": "our DFT code", "known_error": "In our tests on over 100 crystals, our DFT code's and VASP's mean charges of an element differed by 0.01 e in the median, and by about 0.3 e at most, in perchlorates, where our DFT code's match a calculation with all the electrons."}, "notes": ["Sites are numbered by element in the order of the structure's list, and are given only where an element's atoms differ by 0.05 e or more.", "A Bader charge is not an oxidation state: in a salt it's usually smaller, and in an alloy it also counts how the atoms share the space.", "Our own script averages the atoms' charges, and gives any maximum of the density on a bond between two like atoms of a non-metal or metalloid to those atoms.", "Electrons between the atoms, as in an electride, count as an atom's unless the density has a maximum there.", "The remaining notes are on the crystal's structure and ground state.", "r²SCAN puts the magnetic metals Cr, Fe and Co too low in energy beside many of their compounds, so one that has been made can seem unstable, most of all where that element is among its competing phases.", "r²SCAN can give a metal moments that are too large, or that the real one lacks, and can choose the wrong order."], "structure": {"cell": {"a": 8.563, "b": 3.895, "c": 8.111, "beta": 107.74}, "sites": [["V", "2a", 0, 0, 0], ["Fe", "4i", 0.3289, 0, 0.7716], ["Pd", "4i", -0.0001, 0, 0.678], ["Pd", "4i", 0.3325, 0, 0.4423], ["Pd", "4i", 0.3374, 0, 0.1027]], "relaxed_in": "r²SCAN", "starting_structure": "a calculated one from the Alexandria database"}, "values": {"mean_charges_e": {"V": 1.14, "Fe": 0.65, "Pd": -0.41}, "charges_of_unlike_sites_e": {"Pd1": -0.38, "Pd2": -0.24, "Pd3": -0.6}, "mean_basin_volumes_Å3": {"V": 10.3, "Fe": 11.2, "Pd": 16.0}}, "ground_state": {"method": "r²SCAN", "program": "our DFT code", "energy_above_hull_meV_per_atom": 41, "magnetic_order": "ferrimagnetic"}, "notes_on_the_results": {"notes": ["The remaining notes are on the crystal's structure and ground state.", "The crystal lies 41 meV per atom above another structure of this formula, one from Alexandria in space group Fmmm."]}, "run_times": {"this_property": ["Our DFT code, r²SCAN single point with Bader charges (9 atoms, 675 k-points, spin-polarised): 60 s on 16 vCPUs (AMD EPYC)."]}}